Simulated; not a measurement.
{"formula": "Y3Co6Ga2", "space_group": "Im-3m", "property": "electric field gradients and quadrupole couplings", "method": {"name": "r²SCAN", "program": "dft", "known_error": "In our tests on 74 crystals, none a known magnet or with a U, 83 quadrupole couplings lay typically 10% from the measured ones, but small ones can be far off, and in four salts with nearly degenerate d orbitals Fe's Mössbauer splittings were mostly 1.6 to 3 times too large."}, "notes": ["The gradients are for atoms at rest. Vzz is the tensor's principal value of largest size. A coupling is the size of eQVzz/h, for the isotope's tabulated quadrupole moment Q (Stone, IAEA, INDC(NDS)-0833, 2021).", "The gradients are those of the magnetic state, whose order, uneven filling of the orbitals or slight distortion can give a site a gradient or an asymmetry that the structure's symmetry forbids. Where it makes a site's atoms differ, the largest is given. An NQR line leaves out the hyperfine field of that order, which would split it.", "The remaining notes are on the crystal's structure and ground state.", "r²SCAN puts the magnetic metals Cr, Fe and Co too low in energy beside many of their compounds, so one that has been made can seem unstable, most of all where that element is among its competing phases.", "r²SCAN can give a metal moments that are too large, or that the real one lacks, and can choose the wrong order."], "caution": "Some of these results are doubtful; see the notes after them.", "structure": {"cell": {"a": 8.897}, "sites": [["Y", "12e", 0.2855, 0, 0], ["Co", "24h", 0, 0.3379, 0.3379], ["Ga", "8c", 0.25, 0.25, 0.25]], "relaxed_in": "r²SCAN", "starting_structure": "a guess, made by putting other elements into another crystal's structure, and relaxing or resizing it with learned potentials"}, "values": {"sites": {"Y": {"Vzz_1e21_V_per_m2": 4.6, "asymmetry": 0.0}, "Co": {"Vzz_1e21_V_per_m2": 1.1, "asymmetry": 0.79, "isotope": "59Co", "quadrupole_coupling_size_MHz": 11.1, "highest_NQR_line_MHz": 2.23}, "Ga": {"Vzz_1e21_V_per_m2": 3.91, "asymmetry": 0.0, "Vzz_axis": "along ⟨111⟩", "isotope": "69Ga", "quadrupole_coupling_size_MHz": 16.2, "highest_NQR_line_MHz": 8.09}}}, "ground_state": {"method": "r²SCAN", "program": "dft", "energy_above_hull_meV_per_atom": 75, "magnetic_order": "ferromagnetic"}, "notes_on_the_results": {"notes": ["Among the atoms of Ga, Vzz lies along 4 different directions.", "By Löwdin's projections, Ga's p orbital along the axis of Vzz holds 0.95 electrons, and the two across it 0.93 each on average. These counts move charge from anions to cations, so they compare only between sites with like neighbours, and to about 0.03 electron. In our tests an imbalance of under 0.2 electron followed the gradient poorly.", "At Y and Co, a coarser mesh of k-points may change the gradient by up to a quarter, or by 0.04 × 10²¹ V/m² where it is small."]}, "run_times": {"this_property": ["r²SCAN single point with electric field gradients, 2 runs (22 atoms, spin-polarised): 40 s (7×7×7 k-mesh) and 73 s (500 k-points) on 16 vCPUs (Intel Xeon).", "r²SCAN single point (22 atoms, 7×7×7 k-mesh, spin-polarised): 30 s on 16 vCPUs (AMD EPYC).", "Together these used 38 vCPU-minutes."]}}